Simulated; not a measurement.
{"reaction": "GeCl3(OEt) → GeCl3(OH) + C2H4", "what": "Loss of an alkene from OEt in trichloro(ethoxy)germane, in the gas", "ligands": {"OEt": "ethoxo", "OH": "hydroxo"}, "about": "Each species is calculated as one uncharged molecule in vacuum, in its lowest form found, whatever its form in a real solid, liquid or vapour. Molecules are chosen to fill series, and some have never been made.", "series": ["Loss of an alkene from OEt in MCl3(OEt), in the gas", "Loss of an alkene from X in GeCl3X, in the gas", "Loss of an alkene from OEt in Ge(OEt)Z3, in the gas"], "method": {"program": "The DFT code, in Gaussian basis sets, with all electrons and scalar relativity (X2C).", "structures": "Shapes, conformers and spins were searched with the learned potential OrbMol-v2. The lowest few of each spin were then relaxed in PBE0-D3(BJ), which also gave the harmonic vibrations. That used x2c-TZVPPall on C and H, and the energies' basis on other atoms.", "energies": "Single points on those structures, each with a search for lower electronic states, in x2c-TZVPPall (quadruple zeta from K on) with added diffuse functions, and with no counterpoise correction. Open shells are unrestricted, and so is a singlet where that lowers it. Each species has the spin that is lowest in ωB97M-V, which is the main method. ωB97M(2) is a double hybrid.", "CCSD(T)": "On restricted Hartree–Fock orbitals, in x2c-TZVPPall, plus MP2's change on going to x2c-QZVPPall with added diffuse functions. Hf to Hg instead have cc-pwCVTZ-PP and cc-pwCVQZ-PP, with core potentials. The valence is correlated, with any shells just under it, and the rest is frozen. It isn't extrapolated to a complete basis.", "thermal_terms": "An ideal gas at 1 bar, of rigid rotors with PBE0-D3(BJ)'s unscaled harmonic vibrations. The entropy of modes under about 100 cm⁻¹ is damped by Grimme's formula. Only one conformer counts, so entropies and free energies of floppy molecules are rough. All the methods share these terms, and the spin–orbit shift.", "charges_and_bond_orders": "Intrinsic charges and spin populations come from the DFT code's own form of intrinsic atomic orbitals, and bond orders are Wiberg–Mayer indices in similar orbitals.", "spin_orbit_coupling": "Only degenerate radicals' first-order lowering is counted, from their PBE0 orbitals, or for a free atom from the DFT code's built-in PBE atom."}, "check_against_measurements": "This kind of step is unchecked, as the check had no such case. On 16 measured enthalpies of reductive elimination (of H2, CH4, SiH4 or a halogen, mostly from groups 13 and 14), ωB97M-V is off by a mean of 11 kJ/mol (3.7%), and passes the marks that were set beforehand.", "check_of_the_search": "Of 139 random reactions that were searched again, with 2.5 times the effort and other random starts, 0 of 263 species and 2 of 32 saddles came out over 4 kJ/mol lower. The largest fall in a barrier was 41 kJ/mol (13%). The reaction enthalpies moved by a mean of 0.1 kJ/mol (0.04%). That leaves out 1 whose repeat hadn't ended.", "products_less_reactants": {"enthalpy_at_298_K_kJ_per_mol": {"ωB97M-V": 62.1, "PBE0-D3(BJ)": 74.1, "r²SCAN-D4": 68.3, "ωB97M(2)": 65.0, "CCSD(T)": 59.0}, "agreement": "The 5 values agree on its sign. They span 15 kJ/mol, or 24% of ωB97M-V's.", "its_parts_kJ_per_mol": {"ωB97M-V electronic energy": 74.4, "spin–orbit shift": 0.0, "PBE0-D3(BJ) zero-point energy": -15.7, "heating to 298 K": 3.4}, "PBE0-D3(BJ)_entropy_at_298_K_J_per_mol_K": 166, "ωB97M-V_Gibbs_energy_at_1_bar_kJ_per_mol": {"298 K": 13, "500 K": -23, "700 K": -59}, "D3(BJ)_dispersion's_part_of_PBE0's_value_kJ_per_mol": 8.8}, "barrier": {"path": "One step, in the reactant's spin, in which a hydrogen moves from the alkyl group's second carbon to the ligand's donor atom, whose bond to that group breaks. No other mechanism was searched, and one may be faster.", "search": "It's the lowest found in 16 tries with the learned potential OrbMol-v2, refined in PBE0-D3(BJ). It was followed downhill to both sides in PBE0-D3(BJ) too.", "check_against_measurements": "This kind of step is unchecked, as the check had no such case. A check on 9 measured activation energies (of β-hydride elimination from alkyls of B, Al and Ga, and of the decay of SiH4, Si2H6 and GeH4) missed its marks, as only 5 gave a saddle in PBE0. With ωB97M-V added for such saddles, 9 of the same cases give one, and ωB97M-V is off by a mean of 10 kJ/mol (6.3%), and most on Si2H6, whose saddle lies under its products. Its changes between like molecules are 83% off, and too few are clear for a verdict.", "from_the_separate_reactants_to_the_saddle_without_tunnelling": {"enthalpy_at_298_K_kJ_per_mol": {"ωB97M-V": 243.8, "PBE0-D3(BJ)": 240.0, "r²SCAN-D4": 225.2, "ωB97M(2)": 244.5, "CCSD(T)": 248.5}, "agreement": "The 5 values agree on its sign. They span 23 kJ/mol, or 10% of ωB97M-V's.", "its_parts_kJ_per_mol": {"ωB97M-V electronic energy": 264.3, "spin–orbit shift": 0.0, "PBE0-D3(BJ) zero-point energy": -20.9, "heating to 298 K": 0.4}, "PBE0-D3(BJ)_entropy_at_298_K_J_per_mol_K": 10, "ωB97M-V_Gibbs_energy_at_1_bar_kJ_per_mol": {"298 K": 241, "500 K": 239, "700 K": 236}, "D3(BJ)_dispersion's_part_of_PBE0's_value_kJ_per_mol": -0.7}, "saddle_in_PBE0-D3(BJ)": {"imaginary_wavenumber_cm⁻¹": 1552, "breaking": [{"bond": "C–H", "length_Å": 1.292, "order": 0.46}, {"bond": "O–C", "length_Å": 2.061, "order": 0.34}], "forming": [{"bond": "O–H", "length_Å": 1.393, "order": 0.27}], "moving_hydrogen's_intrinsic_charge_e": 0.35, "centre's_intrinsic_charge_e": 1.19, "atoms_Å": "Ge 0.000 0.000 0.000; Cl -0.308 0.952 -1.881; Cl -0.705 1.366 1.502; Cl 2.092 -0.250 0.296; C -2.159 -2.751 1.858; C -2.700 -1.821 0.975; O -0.853 -1.481 0.127; H -2.020 -2.468 2.894; H -1.131 -2.318 1.206; H -2.262 -3.807 1.639; H -3.105 -2.114 0.016; H -2.852 -0.791 1.270"}}, "rates": {"method": "Transition-state theory for this one path, with no tunnelling or recrossing. It's capped where the step or its reverse would outrun the collisions of hard spheres 5 Å across. It's the forward rate alone, in the high-pressure limit, so a small molecule at a reactor's pressure can be far slower, and a surface far faster. The rates aren't checked against measurements, and an error of 10 kJ/mol changes one 8-fold at 300 °C. The methods share their entropies, whose error can be tenfold too, and isn't in the spread.", "200 °C": {"log10_of_the_rate_per_s": {"ωB97M-V": -13.4, "PBE0-D3(BJ)": -13.0, "r²SCAN-D4": -11.3, "ωB97M(2)": -13.5, "CCSD(T)": -13.9}, "spread_across_methods_in_powers_of_ten": 2.6, "in_ωB97M-V": {"set_by": "the saddle", "ΔH_kJ_per_mol": 245, "log10_of_the_prefactor_of_exp(−ΔH/RT)_per_s": 13.6}}, "300 °C": {"log10_of_the_rate_per_s": {"ωB97M-V": -8.6, "PBE0-D3(BJ)": -8.2, "r²SCAN-D4": -6.9, "ωB97M(2)": -8.7, "CCSD(T)": -9.0}, "spread_across_methods_in_powers_of_ten": 2.1, "in_ωB97M-V": {"set_by": "the saddle", "ΔH_kJ_per_mol": 245, "log10_of_the_prefactor_of_exp(−ΔH/RT)_per_s": 13.7}}, "400 °C": {"log10_of_the_rate_per_s": {"ωB97M-V": -5.2, "PBE0-D3(BJ)": -4.9, "r²SCAN-D4": -3.8, "ωB97M(2)": -5.3, "CCSD(T)": -5.6}, "spread_across_methods_in_powers_of_ten": 1.8, "in_ωB97M-V": {"set_by": "the saddle", "ΔH_kJ_per_mol": 245, "log10_of_the_prefactor_of_exp(−ΔH/RT)_per_s": 13.8}}}, "species": [{"species": "GeCl3(OEt)", "name": "trichloro(ethoxy)germane", "formula": "C2H5Cl3GeO", "spin": "singlet", "starts_relaxed": {"by the learned potential": 24, "by DFT, until clearly higher": 3}, "in_PBE0-D3(BJ)": {"bonds_to_the_centre": [{"ligand": "Cl", "count": 2, "distances_Å": {"Ge–Cl": 2.125}, "bond_order": 0.87, "relaxed_force_constant_N_per_m": 261, "ligand's_intrinsic_charge_e": -0.29}, {"ligand": "Cl", "count": 1, "distances_Å": {"Ge–Cl": 2.106}, "bond_order": 0.92, "relaxed_force_constant_N_per_m": 284, "ligand's_intrinsic_charge_e": -0.26}, {"ligand": "OEt", "count": 1, "distances_Å": {"Ge–O": 1.736}, "bond_order": 0.81, "relaxed_force_constant_N_per_m": 432, "ligand's_intrinsic_charge_e": -0.37}], "angles_degrees": {"Cl–Ge–Cl": [108, 110], "Cl–Ge–O": [107, 111]}, "centre's_charge_e": {"intrinsic": 1.2, "Bader": 2.12}, "dipole_moment_D": 1.93, "highest_filled_level_eV": -8.81, "orbital_gap_eV": 6.96, "zero_point_energy_kJ_per_mol": 197.0, "entropy_at_298_K_J_per_mol_K": 424, "strongest_harmonic_infrared_bands_[cm⁻¹,km/mol]": [[442, 91], [462, 92], [718, 47], [947, 59], [1090, 202]], "atoms_Å": "Ge 0.000 0.000 0.000; Cl -0.523 -0.003 -2.059; Cl -0.976 1.648 0.918; Cl 2.088 0.167 0.226; C -1.963 -3.201 1.453; C -1.845 -1.871 0.755; O -0.467 -1.492 0.755; H -1.605 -3.128 2.481; H -1.376 -3.960 0.935; H -3.006 -3.521 1.471; H -2.208 -1.942 -0.276; H -2.438 -1.109 1.272"}}, {"species": "GeCl3(OH)", "name": "trichloro(hydroxy)germane", "formula": "HCl3GeO", "spin": "singlet", "starts_relaxed": {"by the learned potential": 24, "by DFT, until clearly higher": 3}, "in_PBE0-D3(BJ)": {"bonds_to_the_centre": [{"ligand": "Cl", "count": 1, "distances_Å": {"Ge–Cl": 2.105}, "bond_order": 0.92, "relaxed_force_constant_N_per_m": 287, "ligand's_intrinsic_charge_e": -0.26}, {"ligand": "Cl", "count": 2, "distances_Å": {"Ge–Cl": 2.121}, "bond_order": 0.88, "relaxed_force_constant_N_per_m": 264, "ligand's_intrinsic_charge_e": -0.28}, {"ligand": "OH", "count": 1, "distances_Å": {"Ge–O": 1.742}, "bond_order": 0.82, "relaxed_force_constant_N_per_m": 434, "ligand's_intrinsic_charge_e": -0.38}], "angles_degrees": {"Cl–Ge–Cl": [108, 110], "Cl–Ge–O": [106, 111]}, "centre's_charge_e": {"intrinsic": 1.21, "Bader": 2.13}, "dipole_moment_D": 1.37, "highest_filled_level_eV": -9.52, "orbital_gap_eV": 7.53, "zero_point_energy_kJ_per_mol": 47.1, "entropy_at_298_K_J_per_mol_K": 371, "strongest_harmonic_infrared_bands_[cm⁻¹,km/mol]": [[448, 104], [461, 87], [746, 97], [950, 95], [3881, 109]], "atoms_Å": "Ge 0.000 0.000 0.000; Cl 0.570 -1.865 -0.791; Cl -0.659 1.290 -1.550; Cl 1.643 0.924 0.972; O -1.287 -0.326 1.127; H -1.623 0.471 1.546"}}, {"species": "C2H4", "name": "ethylene", "formula": "C2H4", "smiles": "C=C", "spin": "singlet"}], "run_times": ["search over shapes, conformers and spins, with the learned potential OrbMol-v2, 3 runs (6 to 12 atoms): 14 to 62 s each on 4 vCPUs (AMD EPYC).", "PBE0-D3(BJ) relaxations and vibrations, in the DFT code (12 atoms): 251 s on 8 vCPUs (AMD EPYC).", "single points in four functionals, with PBE0's charges and bond orders, in the DFT code, 2 runs (12 atoms): 76 to 112 s each on 8 vCPUs (AMD EPYC).", "PBE0-D3(BJ) relaxations and vibrations, in the DFT code, 2 runs (6 atoms): 10 to 241 s each on 4 vCPUs (AMD EPYC).", "single points in four functionals, with PBE0's charges and bond orders, in the DFT code, 2 runs (6 atoms): 17 to 81 s each on 4 vCPUs (AMD EPYC).", "CCSD(T) in a triple-zeta basis, and MP2 in a quadruple-zeta one, in the DFT code, 2 runs (12 atoms): 112 to 156 s each on 16 vCPUs (AMD EPYC, Intel Xeon).", "CCSD(T) in a triple-zeta basis, and MP2 in a quadruple-zeta one, in the DFT code (6 atoms): 40 s on 8 vCPUs (AMD EPYC).", "CCSD(T) in a triple-zeta basis, and MP2 in a quadruple-zeta one, in the DFT code (6 atoms): 5 s on 4 vCPUs (AMD EPYC).", "search for the saddle point, with the learned potential OrbMol-v2 (12 atoms): 208 s on 4 vCPUs (AMD EPYC).", "PBE0-D3(BJ) saddle search and vibrations, in the DFT code (12 atoms): 471 s on 8 vCPUs (AMD EPYC)."]}